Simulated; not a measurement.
{"material": "Re on ZnO(10-10)", "family": "contacts to zinc oxide and gallium oxide", "design": {"semiconductor": "ZnO", "face": "(10-10)", "contact": "Re"}, "name": "Re on ZnO(10-10)", "semiconductor": "ZnO", "semiconductor_face": "(10-10)", "contact": "Re", "contact_structure": "hcp", "contact_space_group": "P6_3/mmc", "spin": "none, so any magnetic order is left out", "terminating_element": null, "segregated_element": null, "method": "Periodic cells of alternating semiconductor and contact, each with two interfaces and its own orientation of the contact, which takes the strain. The learned potential PET-MAD chose each cell's endings and arrangement. Our DFT code then relaxed all but the semiconductor's middle in r²SCAN (PAW, 480 eV). A barrier joins r²SCAN's Fermi level to the bulk's HSE06 band edges through the electrostatic potential in that middle, with spin–orbit coupling in the valence edge. It and the interface energy are means of the cell's two interfaces. The interface energy is against the bulk semiconductor and the strained contact, whose strain energy is the learned potential's, at the chemical potentials given, which are in the middle of any range that is left free, and against the pure element for any added atoms. That with no reservoir has each cell at the potentials that favour it least, of those that the two crystals allow. A relaxation has settled once its forces are under 0.12 eV/Å and the next step promises under 0.03 eV, or once they are under 0.35 eV/Å and two steps have gained under 0.03 eV.", "check_against_measurements": {"summary": "This method failed its comparison with measurements on such contacts. Against published electron barriers of 28 contacts on ZnO and β-Ga₂O₃, it was 0.57 eV off (root mean square), and 0.28 eV too low on average. The difference between two contacts was 0.75 eV off, which is worse than the 0.25 eV of predicting none, as it makes barriers vary with the metal far more than measured ones do. Compounds and interface energies are unchecked. That comparison came before the search was made to favour stoichiometric faces, and a rerun of most of its cases was still worse than predicting none. The calculated gaps of ZnO and β-Ga₂O₃ are only 2.50 and 4.19 eV, against a measured 3.35 (as quoted in Allen's thesis, University of Canterbury, 2008) and 4.88 (as quoted by Mock et al., Physical Review B 96, 245205, 2017), so hole barriers are probably too low. So these values are this method's, and aren't known to be a real contact's.", "properties": {}}, "notes": ["with one cell, the barrier is that of the arrangement found, and another search could give a different one", "every interface is clean and at 0 K; the search lets the outer 3 to 4 Å of each crystal mix, which for a reactive metal can take up most or all of the contact, as that may be only 11 Å thick", "the search is short and can miss the lowest arrangement, and the barriers have no image lowering or band bending", "the k-mesh is shifted to leave out the zone's centre, so states at a band's very edge aren't sampled; a negative barrier means that the Fermi level lies in the band, and its size is rough", "VASP supplied the band edges' small steps from the k-mesh to the true extrema, and the spin–orbit shift", "in choosing the cells, any more or less O than a stoichiometric face has was priced at whichever end of the semiconductor's range of chemical potentials favours it least"], "caution": "Some of these results are doubtful; see the notes after them.", "electron_barrier_eV": -0.06, "hole_barrier_eV": 2.56, "hse06_band_gap_eV": 2.5, "interface_energy_J_per_m2": 2.36, "interface_energy_with_no_reservoir_J_per_m2": 2.36, "values_are": "means over the cells", "cells_without_a_result": 0, "barrier_standard_error_eV": 0.27, "barrier_standard_error_is": "from the 0.27 eV by which such a contact's cells usually scatter", "chemical_potentials_against_the_elements_eV": {"Zn": -1.64, "O": -1.64, "Re": 0.0}, "cells": [{"contact_face": "(10-10)", "contact_strains_percent": [5.2, -1.9], "area_angstrom2": 50.8, "formula": "O53Re48Zn53", "electron_barrier_eV": -0.06, "hole_barrier_eV": 2.56, "interface_energy_J_per_m2": 2.36, "rough_electron_barriers_at_the_semiconductors_upper_and_lower_faces_from_the_field_in_its_middle_eV": [0.14, -0.26], "k_mesh": [6, 4, 1], "largest_force_eV_per_angstrom": 0.105, "relaxation_settled": true, "thickest_mixed_layer_angstrom": 0.0, "contact_atoms": 48, "contact_atoms_over_3.6_angstrom_from_the_semiconductors": 30, "structure_from_the_learned_potential": {"lattice_angstrom": [[0.0, 5.226, 0.0], [-9.716, 0.0, 0.0], [-0.386, -2.378, 39.236]], "species": ["Re", "Re", "Re", "Re", "Re", "Re", "Re", "Re", "Re", "Re", "Re", "Re", "Re", "Re", "Re", "Re", "O", "O", "Zn", "Zn", "O", "Zn", "Zn", "Zn", "O", "O", "Zn", "O", "O", "O", "O", "Zn", "Zn", "Zn", "Zn", "Zn", "O", "Zn", "O", "O", "O", "O", "O", "Zn", "Zn", "Zn", "Zn", "O", "Zn", "O", "Zn", "O", "Zn", "O", "Zn", "O", "Zn", "O", "Zn", "O", "Zn", "O", "Zn", "O", "Zn", "O", "Zn", "O", "Zn", "O", "Zn", "O", "Zn", "O", "Zn", "O", "Zn", "O", "Zn", "O", "Zn", "O", "Zn", "O", "Zn", "O", "Zn", "O", "Zn", "O", "Zn", "O", "Zn", "O", "Zn", "Zn", "Zn", "O", "O", "O", "O", "Zn", "Zn", "O", "O", "Zn", "Zn", "O", "O", "Zn", "Zn", "O", "O", "Zn", "O", "Zn", "Zn", "O", "Zn", "Zn", "O", "O", "Re", "Re", "Re", "Re", "Re", "Re", "Re", "Re", "Re", "Re", "Re", "Re", "Re", "Re", "Re", "Re", "Re", "Re", "Re", "Re", "Re", "Re", "Re", "Re", "Re", "Re", "Re", "Re", "Re", "Re", "Re", "Re"], "cartesian_positions_angstrom": [[-7.751, 2.67, -16.759], [-0.472, 1.366, -16.755], [-5.34, 3.984, -16.699], [-2.906, 5.298, -16.698], [-0.482, 4.004, -16.013], [-2.895, 2.681, -15.938], [-5.338, 1.384, -15.944], [-7.738, 5.26, -15.873], [-9.036, 2.146, -14.479], [-1.631, 0.724, -14.379], [-4.153, 4.568, -14.379], [-6.578, 3.256, -14.352], [-1.59, 3.374, -13.746], [-3.99, 1.888, -13.646], [-6.525, 0.641, -13.557], [-8.948, 4.747, -13.54], [-1.083, 4.952, -12.494], [-4.781, 0.282, -12.426], [-8.134, 2.553, -12.081], [-5.39, 3.197, -12.033], [-7.893, 0.466, -11.981], [-2.407, 2.189, -11.674], [-1.519, 5.019, -10.426], [-4.824, 5.286, -10.331], [-8.126, 3.083, -10.235], [-4.945, 3.288, -10.178], [-8.036, 5.064, -10.134], [-1.669, 3.079, -10.159], [-3.142, 0.578, -9.51], [-9.722, 0.476, -9.391], [-6.412, 0.578, -9.329], [-0.026, 2.446, -9.283], [-6.516, 2.536, -9.232], [-3.35, 2.566, -9.222], [-3.215, 5.213, -7.523], [-0.008, 5.152, -7.454], [-0.006, 3.174, -7.478], [-6.454, 5.184, -7.418], [-6.494, 3.211, -7.423], [-3.261, 3.234, -7.437], [-4.817, 0.614, -6.572], [-1.622, 0.604, -6.572], [-8.102, 0.588, -6.563], [-1.626, 2.584, -6.513], [-8.119, 2.566, -6.498], [-4.872, 2.59, -6.484], [-4.853, 0.011, -4.657], [-4.86, 3.259, -4.665], [-1.621, 0.005, -4.659], [-1.619, 3.249, -4.684], [-8.098, -0.001, -4.65], [-8.099, 3.246, -4.675], [-6.478, 2.62, -3.74], [-6.478, 0.64, -3.74], [-3.239, 2.62, -3.74], [-3.239, 0.64, -3.74], [0.0, 2.62, -3.74], [0.0, 0.64, -3.74], [-3.239, 0.008, -1.87], [-3.239, 3.253, -1.87], [0.0, 0.008, -1.87], [0.0, 3.253, -1.87], [-6.478, 0.008, -1.87], [-6.478, 3.253, -1.87], [-4.858, 2.62, -0.935], [-4.858, 0.64, -0.935], [-1.619, 2.62, -0.935], [-1.619, 0.64, -0.935], [-8.097, 2.62, -0.935], [-8.097, 0.64, -0.935], [-1.619, 0.008, 0.935], [-1.619, 3.253, 0.935], [-8.097, 0.008, 0.935], [-8.097, 3.253, 0.935], [-4.858, 0.008, 0.935], [-4.858, 3.253, 0.935], [-3.239, 2.62, 1.87], [-3.239, 0.64, 1.87], [0.0, 2.62, 1.87], [0.0, 0.64, 1.87], [-6.478, 2.62, 1.87], [-6.478, 0.64, 1.87], [0.0, 0.008, 3.74], [0.0, 3.253, 3.74], [-6.478, 0.008, 3.74], [-6.478, 3.253, 3.74], [-3.239, 0.008, 3.74], [-3.239, 3.253, 3.74], [-1.617, 2.619, 4.654], [-1.608, 0.64, 4.667], [-8.09, 2.62, 4.665], [-8.097, 0.636, 4.685], [-4.866, 2.623, 4.66], [-4.871, 0.644, 4.663], [-4.963, 5.22, 6.504], [-8.085, 5.21, 6.526], [-1.542, 5.219, 6.515], [-8.043, 3.233, 6.554], [-4.917, 3.242, 6.551], [-1.586, 3.234, 6.552], [-3.255, 0.629, 7.257], [-3.263, 2.588, 7.352], [-9.661, 2.593, 7.431], [-9.664, 0.612, 7.532], [-6.529, 0.614, 7.568], [-6.473, 2.606, 7.583], [-3.305, 5.128, 9.02], [-3.298, 3.184, 9.267], [-9.591, 3.249, 9.323], [-9.574, 5.227, 9.417], [-6.626, 5.2, 9.424], [-6.47, 3.208, 9.507], [-1.666, 0.64, 9.874], [-1.578, 2.627, 9.923], [-4.851, 0.589, 10.015], [-8.079, 2.609, 10.457], [-4.789, 2.526, 10.5], [-8.108, 0.657, 10.67], [-2.243, 0.42, 11.619], [-4.758, 4.829, 11.648], [-1.498, 2.574, 12.0], [-8.746, 3.71, 12.04], [-7.978, 0.218, 12.872], [-3.286, 2.917, 13.022], [-0.738, 4.173, 13.086], [-5.709, 1.686, 13.155], [-0.875, 1.536, 13.816], [-8.106, 2.862, 13.819], [-3.342, 0.283, 13.866], [-5.789, 4.26, 13.881], [-9.333, 4.899, 15.315], [-2.049, 3.558, 15.339], [-4.478, 2.242, 15.358], [-6.948, 0.969, 15.369], [-9.351, 2.263, 16.119], [-2.062, 0.957, 16.135], [-6.929, 3.562, 16.181], [-4.511, 4.884, 16.192], [-0.859, 4.228, 17.722], [-8.157, 0.32, 17.743], [-3.278, 2.919, 17.745], [-5.715, 1.606, 17.756], [-3.289, 0.311, 18.55], [-0.856, 1.616, 18.538], [-5.713, 4.212, 18.565], [-8.155, 2.928, 18.551], [-2.078, 3.574, 20.107], [-9.37, 4.9, 20.096], [-4.503, 2.262, 20.124], [-6.929, 0.948, 20.107], [-4.5, 4.866, 20.924], [-2.08, 0.967, 20.896], [-6.918, 3.548, 20.933], [-9.35, 2.287, 20.904]]}, "structure_relaxed_in_r2scan": {"lattice_angstrom": [[0.0, 5.226, 0.0], [-9.716, 0.0, 0.0], [-0.407, -2.308, 39.309]], "species": ["Re", "Re", "Re", "Re", "Re", "Re", "Re", "Re", "Re", "Re", "Re", "Re", "Re", "Re", "Re", "Re", "O", "O", "Zn", "Zn", "O", "Zn", "Zn", "Zn", "O", "O", "Zn", "O", "O", "O", "O", "Zn", "Zn", "Zn", "Zn", "Zn", "O", "Zn", "O", "O", "O", "O", "O", "Zn", "Zn", "Zn", "Zn", "O", "Zn", "O", "Zn", "O", "Zn", "O", "Zn", "O", "Zn", "O", "Zn", "O", "Zn", "O", "Zn", "O", "Zn", "O", "Zn", "O", "Zn", "O", "Zn", "O", "Zn", "O", "Zn", "O", "Zn", "O", "Zn", "O", "Zn", "O", "Zn", "O", "Zn", "O", "Zn", "O", "Zn", "O", "Zn", "O", "Zn", "O", "Zn", "Zn", "Zn", "O", "O", "O", "O", "Zn", "Zn", "O", "O", "Zn", "Zn", "O", "O", "Zn", "Zn", "O", "O", "Zn", "O", "Zn", "Zn", "O", "Zn", "Zn", "O", "O", "Re", "Re", "Re", "Re", "Re", "Re", "Re", "Re", "Re", "Re", "Re", "Re", "Re", "Re", "Re", "Re", "Re", "Re", "Re", "Re", "Re", "Re", "Re", "Re", "Re", "Re", "Re", "Re", "Re", "Re", "Re", "Re"], "cartesian_positions_angstrom": [[-7.731, 2.594, -16.8], [-0.482, 1.336, -16.793], [-5.343, 3.942, -16.754], [-2.897, 5.212, -16.756], [-0.417, 3.922, -16.065], [-2.835, 2.584, -15.994], [-5.267, 1.269, -15.995], [-7.697, 5.178, -15.927], [-9.057, 2.171, -14.496], [-1.613, 0.636, -14.45], [-4.147, 4.552, -14.439], [-6.538, 3.157, -14.405], [-1.631, 3.275, -13.756], [-3.896, 1.85, -13.636], [-6.531, 0.606, -13.622], [-8.918, 4.705, -13.616], [-1.064, 4.905, -12.583], [-4.855, 0.255, -12.438], [-8.072, 2.561, -12.101], [-5.333, 3.236, -12.078], [-7.897, 0.455, -12.037], [-2.474, 2.26, -11.585], [-1.528, 5.106, -10.502], [-4.837, 5.348, -10.344], [-8.135, 3.138, -10.242], [-4.947, 3.353, -10.176], [-8.052, 5.114, -10.181], [-1.703, 3.2, -10.109], [-3.16, 0.665, -9.503], [-9.734, 0.541, -9.415], [-6.436, 0.632, -9.336], [-0.046, 2.513, -9.317], [-6.524, 2.595, -9.255], [-3.376, 2.646, -9.187], [-3.219, 5.261, -7.546], [-0.016, 5.191, -7.501], [-0.009, 3.214, -7.477], [-6.462, 5.221, -7.448], [-6.5, 3.247, -7.421], [-3.268, 3.286, -7.39], [-4.828, 0.644, -6.568], [-1.621, 0.635, -6.573], [-8.112, 0.614, -6.566], [-1.621, 2.615, -6.518], [-8.126, 2.595, -6.512], [-4.888, 2.62, -6.483], [-4.852, 0.018, -4.674], [-4.861, 3.267, -4.646], [-1.621, 0.013, -4.68], [-1.619, 3.258, -4.668], [-8.099, 0.006, -4.672], [-8.099, 3.252, -4.666], [-6.478, 2.62, -3.74], [-6.478, 0.64, -3.74], [-3.239, 2.62, -3.74], [-3.239, 0.64, -3.74], [0.0, 2.62, -3.74], [0.0, 0.64, -3.74], [-3.239, 0.008, -1.87], [-3.239, 3.253, -1.87], [0.0, 0.008, -1.87], [0.0, 3.253, -1.87], [-6.478, 0.008, -1.87], [-6.478, 3.253, -1.87], [-4.858, 2.62, -0.935], [-4.858, 0.64, -0.935], [-1.619, 2.62, -0.935], [-1.619, 0.64, -0.935], [-8.097, 2.62, -0.935], [-8.097, 0.64, -0.935], [-1.619, 0.008, 0.935], [-1.619, 3.253, 0.935], [-8.097, 0.008, 0.935], [-8.097, 3.253, 0.935], [-4.858, 0.008, 0.935], [-4.858, 3.253, 0.935], [-3.239, 2.62, 1.87], [-3.239, 0.64, 1.87], [0.0, 2.62, 1.87], [0.0, 0.64, 1.87], [-6.478, 2.62, 1.87], [-6.478, 0.64, 1.87], [0.0, 0.008, 3.74], [0.0, 3.253, 3.74], [-6.478, 0.008, 3.74], [-6.478, 3.253, 3.74], [-3.239, 0.008, 3.74], [-3.239, 3.253, 3.74], [-1.617, 2.619, 4.668], [-1.608, 0.642, 4.658], [-8.089, 2.621, 4.678], [-8.097, 0.639, 4.673], [-4.867, 2.623, 4.674], [-4.871, 0.645, 4.653], [-4.954, 5.229, 6.51], [-8.089, 5.218, 6.529], [-1.543, 5.23, 6.524], [-8.047, 3.242, 6.551], [-4.914, 3.25, 6.55], [-1.585, 3.245, 6.55], [-3.251, 0.643, 7.251], [-3.262, 2.6, 7.386], [-9.662, 2.609, 7.455], [-9.664, 0.629, 7.52], [-6.528, 0.63, 7.54], [-6.473, 2.619, 7.6], [-3.302, 5.164, 9.036], [-3.281, 3.221, 9.268], [-9.597, 3.279, 9.325], [-9.581, 5.257, 9.431], [-6.605, 5.218, 9.417], [-6.468, 3.231, 9.496], [-1.66, 0.695, 9.879], [-1.576, 2.683, 9.983], [-4.852, 0.628, 9.994], [-8.071, 2.638, 10.469], [-4.782, 2.552, 10.524], [-8.091, 0.675, 10.629], [-2.28, 0.491, 11.626], [-4.776, 4.884, 11.667], [-1.525, 2.702, 12.057], [-8.758, 3.724, 12.058], [-7.936, 0.216, 12.853], [-3.332, 2.934, 13.042], [-0.707, 4.31, 13.152], [-5.662, 1.773, 13.184], [-0.905, 1.567, 13.799], [-8.111, 2.827, 13.835], [-3.284, 0.146, 13.883], [-5.849, 4.363, 13.906], [-9.326, 4.851, 15.368], [-2.084, 3.542, 15.41], [-4.516, 2.235, 15.388], [-6.991, 0.97, 15.42], [-9.376, 2.266, 16.135], [-2.047, 0.924, 16.157], [-6.908, 3.527, 16.205], [-4.494, 4.852, 16.233], [-0.864, 4.215, 17.767], [-8.165, 0.328, 17.78], [-3.282, 2.9, 17.776], [-5.71, 1.59, 17.78], [-3.268, 0.276, 18.56], [-0.843, 1.592, 18.536], [-5.715, 4.206, 18.583], [-8.138, 2.909, 18.548], [-2.093, 3.566, 20.153], [-9.383, 4.88, 20.143], [-4.522, 2.247, 20.165], [-6.948, 0.955, 20.152], [-4.464, 4.823, 20.95], [-2.053, 0.943, 20.921], [-6.9, 3.546, 20.963], [-9.315, 2.232, 20.931]]}}], "notes_on_the_results": {"notes": ["at electron barriers under 0.37 eV the Fermi level is inside r²SCAN's own conduction band, whose electrons may hold the barrier up"]}, "run_times": ["structure search with the learned potential PET-MAD, 3 runs (144 to 156 atoms): 888 to 917 s each on 16 vCPUs (AMD EPYC).", "r²SCAN relaxation in our DFT code (154 atoms): 488 s on 16 vCPUs (AMD EPYC).", "r²SCAN single point in our DFT code (154 atoms): 1,000 s on 16 vCPUs (AMD EPYC)."]}